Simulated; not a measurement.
{"material": "amorphous Sb₅₅Te₄₀S₅", "family": "selector and phase-change alloys", "design": {"base": "Sb", "second": "S", "second_percent": 5, "third": "Te", "third_percent": 40, "fourth": null, "fourth_percent": 0}, "nominal_atomic_percent": {"S": 5.0, "Sb": 55.0, "Te": 40.0}, "method": "One cell of this glass, which learned potentials quenched from the melt and DFT then relaxed. One cell's values scatter about the glass's. The melts were cooled under a load, which was chosen to bring six trial glasses near their measured densities. So fast a quench leaves more disorder than a real glass has, and the composition may really crystallise or unmix. The cells were relaxed in r²SCAN+rVV10 at one k-point, without spin, first by VASP and then more tightly by our DFT code, which moved this cell's atoms by up to 0.06 Å. The density, the neighbours, the spectrum and HSE06's levels are our DFT code's, of the cells as it left them. The moduli, the formation energy and any dielectric constant are VASP's, of the cells as VASP had left them. A cell counts as relaxed if no force is over 0.15 eV/Å. A learned potential proposes how the ions follow a strain or a field, and directions in which it slides are pinned. That can leave one cell's modulus a fifth too high. The moduli are Voigt's averages, an upper bound. Neighbours are counted within 0.4 Å of the sum of their covalent radii but not across four-membered rings, and their means are over the atoms. The mean bond length averages each kind of bond's median. The formation energy is from the elements' crystals and molecules, whose runs had their own cutoff and k-meshes, with no correction. The electrons' responses are plain r²SCAN's. The spectrum is our DFT code's, of independent electrons on a 2×2×2 mesh, with the empty bands raised by HSE06's shift. Tauc's line is fitted where α is 100,000 to 400,000 per cm. The index is at 1550 nm, from that spectrum alone. The index leaves out the defects' absorption, below the Tauc gap or under 0.25 eV in r²SCAN. A nearly gapless cell's index can be a fifth from the others'. In plain r²SCAN this cell's gap is 0.35 eV at Γ, but 0.13 eV on the spectrum's mesh, so a gap at Γ overstates its band gap.", "check_against_measurements": {"summary": "Against measurements on chalcogenide films and glasses, this method's mean error, and its root-mean-square error in a change, were: density 3% low and 4% (32 cases, and 1 with no value); Young's modulus 14% low and 20% (32 cases); index 7% high and 11% (18 cases); dielectric constant κ 4% high and 24% (8 cases, and 2 with no value); Tauc gap 22% low and 29% (27 cases). Over amorphous materials of all sorts, they were 1% high and 2% for 50 bond lengths, and 1% high and 13% for 53 coordination numbers. Between like materials the Tauc gap did no better than predicting no change. There were too few cases to judge dielectric constant κ. No formation energy or thermal conductivity was compared. The check didn't have our DFT code's relaxation, spectra and levels, so the errors with those are untested.", "properties": {"density": {"bar": "met", "least_change_taken_as_resolved": "10%"}, "Young's modulus": {"bar": "missed, with an error in a change of 20%, against a bar of 13% and 44% for predicting no change", "least_change_taken_as_resolved": "22%"}, "refractive index": {"bar": "missed, with an error in a change of 11%, against a bar of 3.5% and 22% for predicting no change", "least_change_taken_as_resolved": "13%"}, "mean bond length": {"bar": "missed, with an error in a change of 2.7% among films, against a bar of 2% and 22% for predicting no change", "least_change_taken_as_resolved": "4%"}, "mean coordination number": {"bar": "missed, with an error in a change of 13% (15% among films), against a bar of 10% and 69% for predicting no change", "least_change_taken_as_resolved": "17%"}}, "failed": {"Tauc gap, between like materials": "an error in a change of 29%, against a bar of 9% and 24% for predicting no change"}}, "atoms_in_the_cell": {"S": 5, "Sb": 56, "Te": 41}, "density_g_per_cm3": 5.876, "youngs_modulus_gpa": null, "mean_coordination": 2.784, "mean_bond_length_angstrom": 2.875, "formation_energy_ev_per_atom": 0.024, "refractive_index": 5.454, "tauc_gap_ev": 0.47, "bulk_modulus_gpa": null, "shear_modulus_gpa": null, "hse06_gap_between_levels_at_gamma_ev": 0.489, "failures": ["It gave no response to a field. As VASP had left it, its gap in r²SCAN is under 0.25 eV, which is too narrow for a finite field."], "structure_from_the_learned_potential": {"cubic_cell_side_angstrom": 14.904, "positions_angstrom": {"S": [[7.281, 7.252, 9.664], [3.199, 3.826, 14.552], [8.482, 9.707, 2.25], [2.029, 12.068, 4.798], [12.995, 3.556, 3.811]], "Sb": [[0.551, 6.418, 9.192], [11.13, 11.036, 4.628], [9.704, 2.004, 10.054], [1.325, 2.334, 4.429], [14.304, 2.391, 0.951], [5.18, 4.96, 0.835], [10.293, 9.942, 0.544], [5.602, 11.153, 0.944], [6.085, 11.061, 12.96], [14.017, 2.696, 9.469], [13.152, 0.784, 7.449], [3.306, 4.268, 3.411], [4.352, 9.196, 11.112], [1.834, 10.404, 13.727], [1.519, 14.564, 7.841], [1.181, 4.763, 1.216], [11.646, 13.754, 13.561], [10.068, 9.384, 7.739], [6.668, 14.152, 0.244], [2.164, 6.287, 5.119], [1.564, 9.149, 2.419], [3.368, 1.312, 14.318], [14.592, 6.17, 13.976], [10.94, 2.344, 3.345], [7.9, 13.233, 7.868], [9.786, 8.519, 4.031], [11.292, 12.267, 1.943], [7.314, 3.722, 9.671], [14.148, 12.047, 2.079], [14.297, 13.89, 14.71], [5.691, 8.279, 1.53], [12.704, 10.101, 11.42], [7.466, 3.21, 1.2], [9.913, 6.642, 14.662], [12.974, 0.789, 11.452], [3.4, 6.685, 12.132], [8.044, 12.209, 5.16], [3.881, 11.044, 6.115], [6.019, 5.689, 13.026], [10.219, 0.817, 7.445], [12.582, 3.955, 6.318], [6.364, 6.575, 5.932], [7.144, 1.632, 3.575], [14.226, 14.254, 4.139], [7.782, 1.46, 13.452], [0.373, 1.662, 13.204], [8.412, 5.854, 7.906], [14.823, 12.163, 6.089], [5.021, 7.806, 8.468], [12.606, 7.155, 8.771], [11.551, 3.26, 12.838], [8.749, 9.45, 10.382], [10.61, 12.209, 7.996], [1.898, 10.249, 9.994], [5.234, 0.055, 10.461], [3.708, 2.923, 7.558]], "Te": [[13.821, 13.744, 9.544], [8.561, 14.364, 2.38], [4.052, 5.382, 9.546], [0.402, 8.259, 11.507], [5.479, 3.96, 5.283], [0.499, 12.603, 12.452], [12.474, 6.739, 5.961], [6.301, 1.7, 7.979], [3.073, 7.683, 0.398], [13.735, 9.899, 4.747], [7.276, 8.087, 13.808], [1.55, 0.743, 1.889], [11.701, 4.275, 9.408], [9.037, 4.628, 12.694], [1.882, 8.529, 7.648], [3.339, 0.749, 5.651], [9.663, 3.212, 5.843], [0.727, 4.206, 6.875], [13.215, 10.011, 8.615], [0.432, 4.272, 11.968], [4.372, 13.351, 12.794], [11.145, 7.767, 11.755], [8.608, 12.248, 14.007], [4.799, 0.977, 2.091], [14.391, 9.461, 0.158], [2.844, 11.776, 1.161], [5.215, 2.395, 12.178], [3.614, 12.769, 8.523], [4.015, 8.527, 4.084], [8.864, 5.44, 2.207], [0.044, 6.677, 3.288], [12.293, 4.826, 0.223], [5.404, 12.65, 4.338], [10.421, 11.946, 10.83], [6.525, 11.188, 9.3], [7.638, 9.529, 6.099], [10.664, 1.231, 14.74], [2.374, 1.449, 9.87], [11.91, 7.989, 1.997], [11.426, 14.635, 4.429], [8.107, 14.608, 11.111]]}}, "structure_relaxed_by_dft": {"cubic_cell_side_angstrom": 15.111, "positions_angstrom": {"S": [[7.317, 7.275, 9.692], [3.321, 3.896, 14.701], [8.699, 9.857, 2.205], [2.018, 12.142, 4.855], [13.198, 3.619, 3.904]], "Sb": [[0.441, 6.606, 9.295], [11.33, 11.11, 4.63], [9.873, 1.991, 10.168], [1.297, 2.424, 4.506], [14.514, 2.71, 0.951], [5.282, 5.022, 0.721], [10.55, 10.08, 0.535], [5.638, 11.36, 1.057], [6.014, 11.195, 13.271], [14.341, 2.805, 9.675], [13.485, 0.832, 7.679], [3.233, 4.317, 3.386], [4.499, 9.199, 11.184], [1.896, 10.649, 13.96], [1.651, 14.666, 7.929], [1.087, 5.146, 1.118], [11.942, 14.019, 13.714], [10.115, 9.474, 7.767], [6.932, 14.291, 0.222], [2.167, 6.358, 5.119], [1.697, 9.269, 2.441], [3.515, 1.424, 14.632], [14.42, 6.486, 14.127], [11.187, 2.346, 3.519], [8.083, 13.352, 7.962], [9.977, 8.61, 3.963], [11.456, 12.411, 1.996], [7.471, 3.585, 9.775], [14.337, 12.321, 2.145], [14.462, 14.216, 15.053], [5.763, 8.493, 1.545], [13.019, 10.212, 11.591], [7.624, 3.322, 0.905], [9.875, 6.795, 14.746], [13.162, 0.944, 11.71], [3.425, 6.802, 12.208], [8.106, 12.284, 5.248], [3.937, 11.137, 6.096], [5.991, 5.84, 13.112], [10.52, 0.75, 7.586], [12.885, 4.055, 6.453], [6.55, 6.361, 6.07], [7.24, 1.793, 3.312], [14.434, 14.359, 4.319], [7.945, 1.361, 13.553], [0.39, 1.889, 13.46], [8.541, 5.743, 8.108], [15.055, 12.173, 6.202], [5.17, 7.731, 8.441], [12.629, 7.212, 8.949], [11.654, 3.437, 13.121], [8.862, 9.615, 10.425], [10.77, 12.263, 8.155], [2.034, 10.322, 10.149], [5.287, 15.0, 10.683], [3.838, 2.926, 7.741]], "Te": [[13.823, 14.078, 9.808], [8.723, 14.659, 2.423], [3.99, 5.417, 9.605], [0.437, 8.464, 11.689], [5.398, 3.89, 5.314], [0.473, 12.863, 12.858], [12.468, 6.768, 6.075], [6.338, 1.571, 8.12], [3.188, 7.952, 0.339], [13.899, 9.975, 4.787], [7.291, 8.204, 13.868], [1.433, 0.94, 1.99], [11.959, 4.312, 9.514], [9.179, 4.757, 12.778], [1.682, 8.694, 7.79], [3.286, 0.757, 5.752], [9.902, 3.072, 6.031], [0.742, 4.501, 6.983], [13.294, 10.102, 8.771], [0.23, 4.458, 12.26], [4.427, 13.556, 13.097], [11.779, 7.724, 12.074], [8.633, 12.34, 14.135], [4.779, 1.005, 2.244], [14.741, 9.595, 0.231], [2.882, 11.948, 1.253], [5.262, 2.239, 12.346], [3.679, 12.798, 8.586], [4.235, 8.663, 4.114], [8.731, 5.623, 2.043], [0.035, 6.798, 3.302], [12.248, 5.017, 0.314], [5.472, 12.938, 4.54], [10.503, 11.959, 10.983], [6.755, 11.354, 9.493], [7.706, 9.605, 6.052], [10.774, 1.235, 14.866], [2.464, 1.301, 9.986], [12.068, 8.095, 1.968], [11.637, 14.792, 4.516], [8.28, 14.816, 11.217]]}}, "structure_as_vasp_had_left_it": {"cubic_cell_side_angstrom": 15.11, "positions_angstrom": {"S": [[7.338, 7.282, 9.696], [3.328, 3.922, 14.693], [8.672, 9.873, 2.224], [2.019, 12.125, 4.86], [13.212, 3.598, 3.903]], "Sb": [[0.457, 6.599, 9.297], [11.319, 11.116, 4.634], [9.872, 1.963, 10.162], [1.301, 2.426, 4.512], [14.53, 2.71, 0.931], [5.295, 5.035, 0.729], [10.518, 10.089, 0.536], [5.633, 11.374, 1.058], [5.998, 11.201, 13.261], [14.337, 2.784, 9.67], [13.479, 0.806, 7.662], [3.251, 4.319, 3.391], [4.492, 9.211, 11.19], [1.891, 10.618, 13.955], [1.646, 14.651, 7.924], [1.117, 5.15, 1.096], [11.944, 13.999, 13.737], [10.169, 9.494, 7.77], [6.904, 14.296, 0.234], [2.175, 6.367, 5.126], [1.699, 9.26, 2.447], [3.508, 1.436, 14.606], [14.446, 6.497, 14.114], [11.186, 2.347, 3.493], [8.048, 13.361, 7.956], [9.948, 8.614, 3.984], [11.449, 12.427, 1.981], [7.477, 3.586, 9.783], [14.343, 12.309, 2.149], [14.484, 14.221, 15.057], [5.794, 8.498, 1.532], [13.0, 10.223, 11.585], [7.641, 3.324, 0.912], [9.915, 6.798, 14.764], [13.158, 0.923, 11.705], [3.422, 6.802, 12.222], [8.104, 12.284, 5.235], [3.945, 11.107, 6.092], [6.01, 5.858, 13.111], [10.499, 0.732, 7.558], [12.876, 4.034, 6.448], [6.565, 6.379, 6.062], [7.237, 1.805, 3.334], [14.444, 14.347, 4.335], [7.934, 1.367, 13.558], [0.414, 1.874, 13.442], [8.559, 5.746, 8.107], [15.057, 12.141, 6.212], [5.196, 7.753, 8.439], [12.629, 7.177, 8.95], [11.656, 3.415, 13.127], [8.895, 9.606, 10.441], [10.745, 12.307, 8.161], [2.028, 10.348, 10.142], [5.266, 15.012, 10.677], [3.821, 2.939, 7.749]], "Te": [[13.845, 14.055, 9.801], [8.708, 14.652, 2.447], [4.001, 5.435, 9.603], [0.428, 8.469, 11.686], [5.406, 3.892, 5.324], [0.462, 12.842, 12.852], [12.471, 6.756, 6.069], [6.329, 1.574, 8.122], [3.202, 7.949, 0.33], [13.892, 9.962, 4.755], [7.295, 8.237, 13.882], [1.432, 0.931, 1.994], [11.946, 4.292, 9.519], [9.185, 4.752, 12.78], [1.673, 8.711, 7.783], [3.298, 0.755, 5.754], [9.9, 3.081, 6.012], [0.743, 4.492, 6.99], [13.244, 10.083, 8.747], [0.23, 4.449, 12.23], [4.419, 13.59, 13.122], [11.736, 7.741, 12.055], [8.624, 12.345, 14.143], [4.776, 1.026, 2.238], [14.721, 9.576, 0.238], [2.866, 11.94, 1.251], [5.258, 2.27, 12.336], [3.692, 12.793, 8.599], [4.225, 8.651, 4.122], [8.741, 5.632, 2.06], [0.039, 6.787, 3.299], [12.263, 5.023, 0.316], [5.461, 12.928, 4.525], [10.502, 11.979, 11.002], [6.763, 11.337, 9.503], [7.703, 9.603, 6.054], [10.757, 1.221, 14.88], [2.447, 1.304, 9.984], [12.05, 8.096, 1.968], [11.635, 14.786, 4.491], [8.258, 14.804, 11.221]]}}, "notes_on_the_results": {"why_null": "Values of youngs_modulus_gpa, bulk_modulus_gpa and shear_modulus_gpa that aren't known to be sound are left out."}, "run_times": ["melt and quench on a learned NEP in LAMMPS, and an anneal on PET-MAD-S 1.6, 6 runs (98 to 102 atoms): 864 to 1,471 s each on 4 vCPUs (AMD EPYC).", "r²SCAN+rVV10 relaxation in our DFT code, 6 runs (98 to 102 atoms): 69 to 80 s each on 8 vCPUs (AMD EPYC).", "r²SCAN optical spectrum and HSE06 levels in our DFT code, 6 runs (98 to 102 atoms): 121 to 219 s each on 16 vCPUs (AMD EPYC, Intel Xeon)."]}